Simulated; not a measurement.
{"formula": "InAlSb2", "space_group": "I-42d", "property": "point defect", "of": {"defect": "Mg on In's site"}, "method": {"name": "DD-RSH-CAM supercell at one k-point, with the atoms held where r²SCAN+rVV10 left them after a search in PBEsol, and corrected for its size", "program": "VASP 6.6.1, with our DFT code for the band gap and the permittivities, and pydefect 0.10.1 for the correction", "known_error": "Four deep acceptors' levels were 0.4 to 1.2 eV deeper than measured."}, "notes": ["Charges from +1 to −1 were calculated, in a supercell of 48 atoms whose images lie 11.8 Å apart. There, at one mean-value k-point, away from Γ, VASP relaxed six defect structures with PBEsol, and then, with r²SCAN+rVV10, the best at each charge that the defect held. A relaxation stops, often at its first step in the second functional, once it is predicted to gain under 4 meV more in the first or 8 meV in the second, and that gain is counted. One that runs out of steps may have up to 50 meV left. The size correction (after Kumagai and Oba) uses a static permittivity of 13.6 to 13.8 by axis.", "Only the nearest neighbours are listed, so longer bonds may be left out.", "A shallow level's depth isn't the hybrid's own, since the model takes its mass and permittivity from the study in r²SCAN.", "The remaining notes are on the crystal's structure and ground state.", "Without spin–orbit coupling, a narrow gap in r²SCAN+rVV10 of a compound of Sb, Te, Hg or Tl can be too wide as well as too narrow.", "With spin–orbit coupling a gap in r²SCAN+rVV10 is usually too narrow, so it needn't be nearer the real one than the gap without."], "caution": "Some of these results are doubtful; see the notes after them.", "structure": {"cell": {"a": 6.335, "c": 12.634}, "sites": [["In", "4a", 0, 0, 0], ["Al", "4b", 0, 0, 0.5], ["Sb", "8d", 0.271, 0.25, 0.125]], "relaxed_in": "r²SCAN+rVV10", "starting_structure": "a calculated one from the Alexandria database"}, "values": {"host_band_gap_eV": 1.42, "stable_charges": [0, -1], "transition_levels": [{"charges": "0/-1", "above_valence_band_eV": 0.03, "below_conduction_band_eV": 1.39, "kind": "shallow acceptor"}]}, "ground_state": {"method": "r²SCAN+rVV10", "program": "our DFT code", "energy_above_hull_meV_per_atom": 0, "magnetic_order": "none"}, "notes_on_the_results": {"notes": ["VASP then ran DD-RSH-CAM on two of the defect's structures and on the perfect cell, with the atoms held. Those are the states that were stable in r²SCAN or might become so, and the hybrid hasn't tested any other charge. The valence-band top is the perfect cell's highest level, moved by r²SCAN's step from its k-point to the true top, and the gap of 1.4 eV is DD-RSH-CAM's by our DFT code. These values leave out spin–orbit coupling, which narrows the ground state's gap by 0.20 eV. DD-RSH-CAM's share of exact exchange falls from 100% at short range to 8% at long range, which is the inverse of the crystal's electronic permittivity, and is half way between at 0.4 Å.", "As the Fermi level rises through the gap, the defect's charge goes from 0 to −1. (0/−1) is shallow: no deeper state of its hole was found, and a hydrogen-like model with a calculated band mass of 0.36 free-electron masses binds it by roughly 0.026 eV. No positive state was found to be stable in the gap.", "Counting from the valence-band top, the study from r²SCAN+rVV10's energies, in HSE06's gap of 1.3 eV, has (0/−1) shallow, about 0.026 eV from the valence-band top by a hydrogen-like model.", "At a charge of −1, it has 4 Sb at 2.78 Å, where In had 4 Sb at 2.82 Å.", "In DD-RSH-CAM some of the charge is in a band at a charge of 0, so that state is left out.", "These further numbers aren't settled. A state at a charge of 0 isn't counted, since some of the charge is in a band. If it is counted, then by DD-RSH-CAM's own states, at 0 and −1, (0/−1) lies 0.14 eV above the valence-band top. The energy of so spread a hole depends on the cell. At its one k-point, the perfect crystal's highest filled level lies 0.16 eV below the valence-band top, and the hole gains up to 0.14 eV by exchange with itself."]}, "run_times": {"this_property": ["Our DFT code, r²SCAN DFPT permittivity and Born charges with their ground state (8 atoms, 5×5×5 k-mesh, further k-points of its own for the field's response): 32 s on 16 vCPUs (AMD EPYC).", "Our DFT code, RPA@r²SCAN dielectric matrix at one q-point with its ground state (8 atoms, 4 k-points, 1,058 empty bands, 150 eV screening cutoff): 20 s on 16 vCPUs (AMD EPYC).", "Our DFT code, DD-RSH-CAM single point (8 atoms, 75 k-points): 44 s on 16 vCPUs (AMD EPYC).", "Our DFT code, DD-RSH-CAM's screened stand-in single point with band energies (8 atoms, 75 k-points, bands at 2 k-points): 54 s on 16 vCPUs (AMD EPYC).", "Our DFT code, r²SCAN single point, 2 runs (8 atoms): 6 s (36 k-points) and 11 s (147 k-points) on 4 vCPUs (AMD EPYC).", "Our DFT code, r²SCAN single point with band energies, 3 runs (8 atoms): from 6 s (36 k-points, bands at 7 k-points) to 11 s (36 k-points, bands at 39 k-points) on 4 vCPUs (AMD EPYC), summing to 26 s.", "Our DFT code, HSE06 single point with band energies (8 atoms, 75 k-points, bands at 2 k-points): 57 s on 16 vCPUs (AMD EPYC).", "Our DFT code, r²SCAN DFPT Γ-point phonons, permittivity and Born charges with their ground state (8 atoms, 5×5×5 k-mesh, further k-points of its own for the field's response): 41 s on 16 vCPUs (AMD EPYC).", "pydefect, finite-size charge corrections, 6 runs: 2 to 3 s each on 4 vCPUs (AMD EPYC), summing to 15 s.", "Its runs, timed or not, include those on the perfect crystal, and the semilocal search for the defect's structures."]}}